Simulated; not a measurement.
{"formula": "V2InC", "space_group": "P6_3/mmc", "property": "relaxed structure and formation energy", "method": {"name": "r²SCAN", "program": "dft", "known_error": "On alloys and other crystals with few anions or none in our tests, it missed measured formation enthalpies by 0.05 eV per atom and volumes by 1.5% on average. Its competing phases and elements may have used any of our builds. Put on one zero, their energies agreed within 0.13 meV per atom in nine of ten, but about one magnetic run in fifty ended in another state."}, "notes": ["A learned potential took the relaxation's first steps, and DFT finished it. No distortion of lower symmetry was looked for, except any that an order of spins or orbitals brings, so the crystal may be unstable against one.", "The hull is built from a list of measured and predicted phases of these elements, in the same method. Most of those were relaxed by a learned potential and then loosely by DFT, which in a few left the potential's cell as it was.", "In our tests the cohesive energies of 22 transition metals missed by 0.4 eV per atom on average, and a compound carries its elements' errors in proportion.", "The states at the Fermi level are averaged over about 0.1 eV.", "Our list of phases has no other structure of this formula, so none was compared.", "The relaxed crystal is itself among the listed phases, one from the Materials Project."], "values": {"formation_energy_eV_per_atom": -0.438, "energy_above_hull_meV_per_atom": 0, "cohesive_energy_eV_per_atom": 5.28, "band_gap_eV": 0.0, "states_at_fermi_level_per_eV_per_atom": 0.6, "unenhanced_sommerfeld_coefficient_mJ_per_K2_per_mol_of_atoms": 1.41, "density_g_per_cm3": 7.17, "volume_Å3_per_atom": 13.24, "magnetic_order": "none", "dimensions_of_bonding": 3, "is_polar": false, "nearest_neighbours_Å": {"V–C": 2.03, "V–In": 2.91}, "neighbours": {"V": "3 C at 2.03 Å, 9 V (3 at 2.72 and 6 at 3.01 Å) and 3 In at 2.91 Å", "In": "6 V at 2.91 Å and 6 In at 3.01 Å [anticuboctahedron]", "C": "6 V at 2.03 Å [CV₆ octahedron, angles 84 to 96°]"}, "lowest_mixture_of_other_formulas": [{"formula": "V2C", "space_group": "Pnma", "share_of_atoms": 0.375, "formation_energy_eV_per_atom": -0.572, "structure_is_by_analogy": true}, {"formula": "V2In5", "space_group": "P4/mbm", "share_of_atoms": 0.35, "formation_energy_eV_per_atom": -0.106, "structure_is_by_analogy": true}, {"formula": "V6C5", "space_group": "P3_112", "share_of_atoms": 0.275, "formation_energy_eV_per_atom": -0.662, "structure_is_from": "the Materials Project"}], "energy_above_that_mixture_meV_per_atom": -4}, "structure": {"cell": {"a": 3.007, "c": 13.527}, "sites": [["V", "4f", "1/3", "2/3", 0.5776], ["In", "2c", "1/3", "2/3", 0.25], ["C", "2a", 0, 0, 0]], "relaxed_in": "r²SCAN", "before_relaxation": {"source": "a calculated one from the Materials Project", "space_group": "P6_3/mmc", "cell": {"a": 3.011, "c": 13.531}, "sites": [["V", "4f", "1/3", "2/3", 0.5779], ["In", "2c", "1/3", "2/3", 0.25], ["C", "2a", 0, 0, 0]]}}, "notes_on_the_results": {"notes": ["Through its 3 C, V shares edges with 3 V, and corners with 9 V (V–C–V 96 to 180°). That count leaves out In.", "The formation energy is relative to bcc V, tetragonal In and graphite.", "The V₂C in the mixture lies 9 meV per atom below a measured form, which is in space group Pbcn (COD 1533881).", "No lower state came from starting with parallel or opposed spins."]}, "run_times": {"relaxation_and_ground_state": ["The learned potential PET-OMat, first guess at the structure, which DFT may not use (8 atoms): 10 s on 4 vCPUs (AMD EPYC).", "r²SCAN single point, 8 runs: from 3 s (8 atoms, 432 k-points, light settings) to 15 s (16 atoms, 216 k-points, spin-polarised, light settings) on 4 vCPUs, summing to 79 s.", "r²SCAN single point, 2 runs (spin-polarised, light settings): 3 s (8 atoms, 432 k-points) and 12 s (16 atoms, 216 k-points) on 16 vCPUs (AMD EPYC).", "r²SCAN single point (8 atoms, 432 k-points, spin-polarised, light settings): 3 s on one H100 GPU.", "r²SCAN relaxation (8 atoms, 432 k-points, 6 steps): 8 s on 4 vCPUs (Intel Xeon 6975P-C).", "r²SCAN single point with band energies (8 atoms, 507 k-points, bands at 174 k-points): 13 s on 4 vCPUs (Intel Xeon 6975P-C).", "Together these used 11 vCPU-minutes and 3 s of an H100."]}}